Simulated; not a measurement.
{"formula": "Mg2ZnIn", "space_group": "P4/mmm", "property": "relaxed structure and formation energy", "method": {"name": "r²SCAN", "program": "dft", "known_error": "On alloys and other crystals with few anions or none in our tests, it missed measured formation enthalpies by 0.05 eV per atom and volumes by 1.5% on average. Its competing phases and elements may have used any of our builds. Put on one zero, their energies agreed within 0.13 meV per atom in nine of ten, but about one magnetic run in fifty ended in another state."}, "notes": ["A learned potential took the relaxation's first steps, and DFT finished it. No distortion of lower symmetry was looked for, except any that an order of spins or orbitals brings, so the crystal may be unstable against one.", "The hull is built from a list of measured and predicted phases of these elements, in the same method. Most of those were relaxed by a learned potential and then loosely by DFT, which in a few left the potential's cell as it was.", "The states at the Fermi level are averaged over about 0.1 eV.", "The formation energy is relative to hcp Mg, hcp Zn and tetragonal In."], "structure": {"cell": {"a": 4.35, "c": 4.239}, "sites": [["Mg", "2e", 0, 0.5, 0.5], ["Zn", "1a", 0, 0, 0], ["In", "1c", 0.5, 0.5, 0]], "relaxed_in": "r²SCAN", "before_relaxation": {"source": "a calculated one from the Alexandria database", "space_group": "P4/mmm", "cell": {"a": 4.399, "c": 4.272}, "sites": [["Mg", "2e", 0, 0.5, 0.5], ["Zn", "1a", 0, 0, 0], ["In", "1c", 0.5, 0.5, 0]]}}, "values": {"formation_energy_eV_per_atom": -0.075, "energy_above_hull_meV_per_atom": 69, "cohesive_energy_eV_per_atom": 1.9, "band_gap_eV": 0.0, "states_at_fermi_level_per_eV_per_atom": 0.34, "unenhanced_sommerfeld_coefficient_mJ_per_K2_per_mol_of_atoms": 0.8, "density_g_per_cm3": 4.74, "volume_Å3_per_atom": 20.05, "magnetic_order": "none", "dimensions_of_bonding": 3, "is_polar": false, "nearest_neighbours_Å": {"Mg–In": 3.04, "Mg–Zn": 3.04}, "neighbours": {"Mg": "4 Zn at 3.04 Å, 4 In at 3.04 Å and 4 Mg at 3.08 Å [cuboctahedron]", "Zn": "8 Mg at 3.04 Å and 4 In at 3.08 Å [cuboctahedron]", "In": "8 Mg at 3.04 Å and 4 Zn at 3.08 Å [cuboctahedron]"}, "lowest_mixture_of_other_formulas": [{"formula": "Mg2In", "space_group": "P-62m", "share_of_atoms": 0.375, "formation_energy_eV_per_atom": -0.13, "structure_is_from": "the Materials Project"}, {"formula": "MgZn2", "space_group": "P6_3/mmc", "share_of_atoms": 0.375, "formation_energy_eV_per_atom": -0.165, "structure_is_from": "the Materials Project"}, {"formula": "MgIn", "space_group": "P4/mmm", "share_of_atoms": 0.25, "formation_energy_eV_per_atom": -0.136, "structure_is_from": "the Materials Project"}], "energy_above_that_mixture_meV_per_atom": 69}, "notes_on_the_results": {"notes": ["Another structure of this formula, one from Alexandria in space group P4/mmm too but with its atoms arranged differently, lies 14 meV per atom below the crystal. That structure has a formation energy of −0.089 eV per atom and 20.1 Å³ per atom, and is listed with 4 atoms in its primitive cell. On its own mesh of k-points, that structure's gap is zero in r²SCAN.", "No lower state came from starting with parallel or opposed spins."]}, "run_times": {"relaxation_and_ground_state": ["The learned potential PET-MAD, first guess at the structure, which DFT may not use (4 atoms): 12 s on 4 vCPUs (Intel Xeon).", "r²SCAN single point, 9 runs: from 4 s (4 atoms, 392 k-points, light settings) to 10 s (8 atoms, 192 k-points, spin-polarised, light settings) on 4 vCPUs, summing to 60 s.", "r²SCAN relaxation (4 atoms, 432 k-points, 6 steps): 9 s on 4 vCPUs (AMD EPYC).", "r²SCAN relaxation (4 atoms, 2,560 k-points, 6 steps): 7 s on 16 vCPUs (AMD EPYC).", "r²SCAN single point with band energies (4 atoms, 588 k-points, bands at 258 k-points): 6 s on 4 vCPUs (Intel Xeon).", "Together these used 7.7 vCPU-minutes."]}}